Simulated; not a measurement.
{"formula": "CsTmCoS3", "space_group": "Cmcm", "property": "Bader charges", "method": {"name": "r²SCAN+rVV10, with Bader's analysis of the density", "program": "our DFT code", "known_error": "In our tests on ten compounds of lanthanides with 4f in the core, our DFT code's charge on the lanthanide was 0.03 to 0.08 e higher than VASP's, and no other element's differed by more."}, "notes": ["A Bader charge is not an oxidation state: in a salt it's usually smaller, and in an alloy it also counts how the atoms share the space.", "Our own script averages the atoms' charges, and gives any maximum of the density on a bond between two like atoms of a non-metal or metalloid to those atoms.", "The remaining notes are on the crystal's structure and ground state.", "Tm is calculated as trivalent, with its 4f electrons held in the core, so their moment and levels are left out. Its PAW file is pslibrary's, regenerated with an added f projector that was set by agreement with VASP.", "Tm's empty 4f level may really lie below the conduction band, and narrow the gap.", "Without a U, the gap in r²SCAN+rVV10 of a compound with moments on an open d shell can be several times too narrow.", "r²SCAN+rVV10 can choose the wrong magnetic order, or give one to a crystal that really has none."], "values": {"mean_charges_e": {"Cs": 0.82, "Tm": 1.95, "Co": 0.83, "S": -1.2}, "mean_basin_volumes_Å3": {"Cs": 35.9, "Tm": 14.0, "Co": 12.5, "S": 30.4}}, "structure": {"cell": {"a": 3.904, "b": 15.266, "c": 10.306}, "sites": [["Cs", "4c", 0, 0.2615, 0.25], ["Tm", "4a", 0, 0, 0], ["Co", "4c", 0, 0.5359, 0.25], ["S", "4c", 0, 0.951, 0.25], ["S", "8f", 0, 0.3862, 0.562]], "relaxed_in": "r²SCAN+rVV10", "starting_structure": "a calculated one from the Materials Project"}, "ground_state": {"method": "r²SCAN+rVV10", "program": "our DFT code", "energy_above_hull_meV_per_atom": 0, "magnetic_order_without_4f_moments": "antiferromagnetic"}, "run_times": {"this_property": ["Our DFT code, r²SCAN+rVV10 single point with Bader charges (24 atoms, 60 k-points, spin-polarised): 58 s on 16 vCPUs (AMD EPYC)."]}}